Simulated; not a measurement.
{"formula": "TaVF6", "space_group": "R-3m", "property": "band gap", "method": {"name": "HSE06, without phonons or spin–orbit coupling", "program": "dft", "known_error": "In our tests on 44 magnetic insulators of 3d metals, HSE06 missed the measured gap, mostly an edge of absorption, by 0.7 eV on average, and was usually too wide."}, "notes": ["The least direct gap is taken within one spin.", "HSE06's band edges were sought on its k-mesh, at points where the ground state's bands lie at or near their edges, and where its own levels pointed to a narrower gap. So a place that symmetry doesn't fix is usually taken from those bands, and is only rough.", "HSE06 can hold up moments and open a false gap in a compound that is really a metal, as many with one d electron or a mixed valence are.", "Spin–orbit coupling, which is left out, may change this gap.", "An atomic sphere holds only a third to three quarters of a 4d or 5d ion's spin.", "Coordinates of k are in the reciprocal axes of the conventional cell.", "The remaining notes are on the crystal's structure and ground state.", "The magnetic orders were compared without spin–orbit coupling, which is strong on Ta, and can change which is lowest.", "r²SCAN+U can choose the wrong magnetic order, or give one to a crystal that really has none."], "structure": {"cell": {"a": 5.892, "c": 13.105}, "sites": [["Ta", "3a", 0, 0, 0], ["V", "3b", 0, 0, 0.5], ["F", "18h", 0.1664, 0.8336, 0.5896]], "relaxed_in": "r²SCAN+U (U = 1 eV on V)", "starting_structure": "a calculated one from the Alexandria database"}, "values": {"band_gap_eV": 2.08, "gap_type": "indirect", "valence_top_at": "near k = (0.31, 0.37, 0.5)", "conduction_bottom_at": "Γ", "least_direct_gap_eV": 2.3, "least_direct_gap_at": "zone-boundary point k = (0, 0.5, 1)", "band_gap_with_spin_orbit_eV": null, "sizes_of_the_largest_moments_within_atomic_spheres_μB": {"V": 2.27, "Ta": 0.39}}, "ground_state": {"method": "r²SCAN+U", "program": "dft", "energy_above_hull_meV_per_atom": 82, "band_gap_eV": 0.82, "band_gap_with_spin_orbit_eV": 0.71, "magnetic_order": "ferrimagnetic"}, "notes_on_the_results": {"notes": ["Both edges belong to the minority spin.", "HSE06 with spin–orbit coupling isn't set up here for magnets. The change that the coupling makes in r²SCAN+U would leave a gap of 1.97 eV, but what it does to this partly filled shell there needn't hold in HSE06.", "The remaining notes are on the crystal's structure and ground state.", "Another structure of this formula, one built by analogy with a form of NbVF₆, in space group P-1, lies 7 meV per atom below the crystal."]}, "run_times": {"this_property": ["HSE06 single point with band energies (8 atoms, 4×4×4 k-mesh, bands at 1 k-point, spin-polarised): 20 s on 16 vCPUs (AMD EPYC)."]}}